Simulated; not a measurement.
{"formula": "Y3Zn2Ga9", "space_group": "Immm", "property": "relaxed structure and formation energy", "method": {"name": "r²SCAN", "program": "dft", "known_error": "On alloys and other crystals with few anions or none in our tests, it missed measured formation enthalpies by 0.05 eV per atom and volumes by 1.5% on average. Its competing phases and elements may have used any of our builds. Put on one zero, their energies agreed within 0.13 meV per atom in nine of ten, but about one magnetic run in fifty ended in another state."}, "notes": ["A learned potential took the relaxation's first steps, and DFT finished it. No distortion of lower symmetry was looked for, except any that an order of spins or orbitals brings, so the crystal may be unstable against one.", "The hull is built from a list of measured and predicted phases of these elements, in the same method. Most of those were relaxed by a learned potential and then loosely by DFT, which in a few left the potential's cell as it was.", "In our tests the cohesive energies of 22 transition metals missed by 0.4 eV per atom on average, and a compound carries its elements' errors in proportion.", "The states at the Fermi level are averaged over about 0.1 eV.", "A label such as Y1 counts that element's sites, in the structure's order.", "The formation energy is relative to hcp Y (ferromagnetic in r²SCAN, unlike the real metal; the moments lower that metal by about 40 meV per Y atom), hcp Zn and α-Ga.", "Our list of phases has no other structure of this formula, so none was compared."], "structure": {"cell": {"a": 4.17, "b": 9.971, "c": 12.382}, "sites": [["Y", "2a", 0, 0, 0], ["Y", "4i", 0, 0, 0.3212], ["Zn", "4h", 0, 0.217, 0.5], ["Ga", "2d", 0.5, 0, 0.5], ["Ga", "8l", 0, 0.2745, 0.14], ["Ga", "8l", 0, 0.3743, 0.3373]], "relaxed_in": "r²SCAN", "before_relaxation": {"source": "a calculated one from the Alexandria database", "space_group": "Immm", "cell": {"a": 4.208, "b": 10.082, "c": 12.496}, "sites": [["Y", "2a", 0, 0, 0], ["Y", "4i", 0, 0, 0.3203], ["Zn", "4h", 0, 0.2138, 0.5], ["Ga", "2d", 0.5, 0, 0.5], ["Ga", "8l", 0, 0.2757, 0.1402], ["Ga", "8l", 0, 0.3745, 0.3378]]}}, "values": {"formation_energy_eV_per_atom": -0.499, "energy_above_hull_meV_per_atom": 26, "cohesive_energy_eV_per_atom": 3.42, "band_gap_eV": 0.0, "states_at_fermi_level_per_eV_per_atom": 0.23, "unenhanced_sommerfeld_coefficient_mJ_per_K2_per_mol_of_atoms": 0.54, "density_g_per_cm3": 6.61, "volume_Å3_per_atom": 18.39, "magnetic_order": "none", "dimensions_of_bonding": 3, "is_polar": false, "nearest_neighbours_Å": {"Ga–Ga": 2.51, "Zn–Ga": 2.55, "Y–Ga": 3.04}, "neighbours": {"Y1": "12 Ga (8 at 3.16 and 4 at 3.24 Å) and 4 Zn at 3.51 Å", "Y2": "12 Ga (10 at 3.04 to 3.13 and 2 at 3.54 Å) and 2 Zn at 3.10 Å", "Zn": "8 Ga (2 at 2.55, 4 at 2.71 and 2 at 3.00 Å) and 4 Y (2 at 3.10 and 2 at 3.51 Å)", "Ga1": "4 Ga at 2.84 Å, 4 Zn at 3.00 Å and 4 Y at 3.04 Å [cuboctahedron]", "Ga2": "4 Ga (2 at 2.57, 1 at 2.64 and 1 at 2.84 Å), 2 Zn at 2.71 Å and 4 Y (2 at 3.10, 1 at 3.24 and 1 at 3.54 Å) [3 more Ga at 3.46 to 3.47 Å]", "Ga3": "4 Ga (1 at 2.51, 2 at 2.57 and 1 at 2.64 Å), 1 Zn at 2.55 Å and 4 Y (2 at 3.13 and 2 at 3.16 Å)"}, "shortest_distances_of_other_pairs_Å": {"Y–Y": 3.98}, "lowest_mixture_of_other_formulas": [{"formula": "Y3Ga8", "space_group": "C2/m", "share_of_atoms": 0.393, "formation_energy_eV_per_atom": -0.64, "structure_is_by_analogy": true}, {"formula": "YZn2Ga2", "space_group": "I4/mmm", "share_of_atoms": 0.357, "formation_energy_eV_per_atom": -0.524, "structure_is_by_analogy": true}, {"formula": "YGa6", "space_group": "P4/nbm", "share_of_atoms": 0.25, "formation_energy_eV_per_atom": -0.345, "structure_is_from": "the Materials Project"}], "energy_above_that_mixture_meV_per_atom": 26}, "notes_on_the_results": {"notes": ["The relaxed crystal is itself among the listed phases, one from Alexandria.", "No lower state came from starting with parallel spins.", "Its electrons could fill whole bands, but these overlap the next by at least 1.42 eV."]}, "run_times": {"relaxation_and_ground_state": ["The learned potential PET-MAD, first guess at the structure, which DFT may not use (14 atoms): 15 s on 4 vCPUs (AMD EPYC).", "r²SCAN single point, 2 runs (14 atoms): 12 s (135 k-points, light settings) and 16 s (40 k-points, spin-polarised) on 4 vCPUs (AMD EPYC).", "r²SCAN single point, 3 runs (14 atoms): from 10 s (375 k-points) to 12 s (135 k-points, spin-polarised, light settings) on 16 vCPUs (AMD EPYC), summing to 32 s.", "r²SCAN relaxation, 2 runs (14 atoms, 5 steps): 14 s (135 k-points) and 22 s (375 k-points) on 16 vCPUs (AMD EPYC).", "r²SCAN single point with band energies (14 atoms, 160 k-points, bands at 166 k-points): 19 s on 16 vCPUs (AMD EPYC).", "Together these used 26 vCPU-minutes."]}}